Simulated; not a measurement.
{"material": "amorphous Ge₄₇Te₅₃ oxide", "family": "optical oxide films and glasses", "design": {"base": "Te", "second": "Ge", "second_percent": 47, "third": null, "third_percent": 0, "fourth": null, "fourth_percent": 0}, "nominal_atomic_percent": {"Ge": 15.67, "O": 66.67, "Te": 17.67}, "method": "The learned potential PET-MAD-S 1.6 cooled 6 melts of about 102 atoms (starting temperature 3100 to 3700 K) at 68 to 81 K/ps, with its pressure corrected to DFT's, to 45% of their starting temperature, and then to 300 K in a few ps. r²SCAN+rVV10 then relaxed each glass's atoms and volume at 0 K. Springs kept the hot anions from pairing. So fast a quench leaves more disorder than a real glass has, and the composition may really crystallise or unmix. VASP then calculated the cells in r²SCAN+rVV10 at one k-point, without spin. A cell counts as relaxed if no force is over 0.15 eV/Å. A learned potential proposes how the ions follow a strain or a field, and directions in which it slides are pinned. That can leave one cell's modulus a fifth too high. The moduli are Voigt's averages, an upper bound. Neighbours are counted within 1.32 times the cation's usual distance to its three nearest anions, and their means are over the cations. The mean bond length averages each kind of bond's median. The formation energy is from the elements' crystals and molecules, whose runs had their own cutoff and k-meshes, with no correction. The electrons' responses are plain r²SCAN's. The spectrum is of independent electrons on a finer mesh, with the empty bands raised by HSE06's shift. Tauc's line is fitted where α is 30,000 to 200,000 per cm, and no gap is given where it ends well below the cells' lowest transitions. The index is at 633 nm, from ε∞ in a finite field, with that spectrum's dispersion.", "check_against_measurements": {"summary": "Against measurements on dense films and bulk glasses of oxides and oxynitrides, this method's mean error, and its root-mean-square error in a change, were: density 1% low and 5% (45 cases); Young's modulus 18% low and 21% (29 cases); index 1% high and 3% (34 cases); dielectric constant κ 3% low and 37% (76 cases); Tauc gap 13% low and 23% (31 cases, and 1 with no value). Over amorphous materials of all sorts, they were 1% high and 2% for 50 bond lengths, and 1% high and 13% for 53 coordination numbers. No formation energy or thermal conductivity was compared.", "properties": {"density": {"bar": "met", "least_change_taken_as_resolved": "12%"}, "Young's modulus": {"bar": "missed, with an error in a change of 21% (23% among films), against a bar of 11% and 64% for predicting no change", "least_change_taken_as_resolved": "26%"}, "refractive index": {"bar": "missed, with an error in a change of 4.1% among films, against a bar of 3.5% and 19% for predicting no change", "least_change_taken_as_resolved": "7%"}, "dielectric constant κ": {"bar": "missed, with an error in a change of 37% (45% among films), against a bar of 15% and 90% for predicting no change", "least_change_taken_as_resolved": "57%"}, "Tauc gap": {"bar": "missed, with an error in a change of 23%, against a bar of 9% and 39% for predicting no change", "least_change_taken_as_resolved": "26%"}, "mean bond length": {"bar": "missed, with an error in a change of 2.7% among films, against a bar of 2% and 22% for predicting no change", "least_change_taken_as_resolved": "4%"}, "mean coordination number": {"bar": "missed, with an error in a change of 13% (15% among films), against a bar of 10% and 69% for predicting no change", "least_change_taken_as_resolved": "17%"}}}, "density_g_per_cm3": {"mean": 4.95, "standard_error": 0.03, "cells": 6}, "youngs_modulus_gpa": {"mean": 50.29, "standard_error": 0.822, "cells": 6}, "refractive_index": {"mean": 1.968, "standard_error": 0.015, "cells": 4}, "static_dielectric_constant": {"mean": 13.609, "standard_error": 1.283, "cells": 4}, "tauc_gap_ev": {"mean": 3.875, "standard_error": 0.07, "cells": 4}, "mean_coordination": {"mean": 4.196, "standard_error": 0.035, "cells": 6}, "mean_bond_length_angstrom": {"mean": 1.868, "standard_error": 0.003, "cells": 6}, "formation_energy_ev_per_atom": {"mean": -1.375, "standard_error": 0.003, "cells": 6}, "reuss_lower_bound_on_youngs_modulus_gpa": 44.724, "neighbours": {"Ge": {"O": {"number": 4.354, "median_distance_angstrom": 1.773}}, "O": {"Ge": {"number": 1.025, "median_distance_angstrom": 1.773}, "Te": {"number": 1.074, "median_distance_angstrom": 1.96}}, "Te": {"O": {"number": 4.056, "median_distance_angstrom": 1.96}}}, "spectrum": {"note": "Near and below the gap it includes the defect states that so fast a quench leaves.", "photon_energy_ev": [2.9, 3.4, 3.9, 4.4, 4.9, 5.4, 5.9, 6.4, 6.9], "epsilon_2": [0.0, 0.044, 0.03, 0.39, 1.102, 2.361, 3.263, 4.097, 4.233]}, "notes_on_the_results": {"remarks": ["HSE06's highest filled and lowest empty levels at Γ, which may be a defect's, lie 4.05, 3.97, 4.15, 3.43 eV apart in the cells. It puts the six levels on each side of the gap 0.94 eV further apart, on average, than r²SCAN does.", "Tauc's line is fitted to the cells' mean r²SCAN spectrum of independent electrons, raised by that much, where α is 30,000 to 200,000 cm⁻¹. α first reaches 10,000 cm⁻¹ at 4.10 eV and 100,000 cm⁻¹ at 4.85 eV.", "The cells' own indices are 1.946, 1.998, 1.937, 1.989, and those cells' mean density is 4.939 g/cm³."]}, "run_times": ["melt and quench on the learned potential PET-MAD-S 1.6 (with VASP's single points, to correct its pressure), 6 runs (102 atoms): 8,258 to 15,627 s each on 4 vCPUs (AMD EPYC).", "r²SCAN+rVV10 relaxation in VASP, 6 runs (102 atoms): 640 to 2,807 s each on 16 vCPUs (AMD EPYC, Intel Xeon).", "r²SCAN response to a field in VASP, 4 runs (102 atoms): 1,119 to 2,877 s each on 16 vCPUs (AMD EPYC, Intel Xeon).", "r²SCAN+rVV10 force constants in VASP, 4 runs (102 atoms): 1,050 to 1,765 s each on 16 vCPUs (AMD EPYC).", "r²SCAN+rVV10 elastic constants in VASP, 6 runs (102 atoms): 1,983 to 2,851 s each on 16 vCPUs (AMD EPYC).", "HSE06 levels in VASP, 4 runs (102 atoms): 351 to 477 s each on 16 vCPUs (AMD EPYC).", "r²SCAN optical spectrum in VASP, 4 runs (102 atoms): 703 to 1,427 s each on 16 vCPUs (AMD EPYC, Intel Xeon)."]}